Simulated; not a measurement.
{"formula": "Zr4Ag", "space_group": "C2/m", "property": "relaxed structure and formation energy", "method": {"name": "r²SCAN", "program": "dft", "known_error": "On alloys and other crystals with few anions or none in our tests, it missed measured formation enthalpies by 0.05 eV per atom and volumes by 1.5% on average. Its competing phases and elements may have used any of our builds. Put on one zero, their energies agreed within 0.13 meV per atom in nine of ten, but about one magnetic run in fifty ended in another state."}, "notes": ["A learned potential took the relaxation's first steps, and DFT finished it. No distortion of lower symmetry was looked for, except any that an order of spins or orbitals brings, so the crystal may be unstable against one.", "The hull is built from a list of measured and predicted phases of these elements, in the same method. Most of those were relaxed by a learned potential and then loosely by DFT, which in a few left the potential's cell as it was.", "In our tests the cohesive energies of 22 transition metals missed by 0.4 eV per atom on average, and a compound carries its elements' errors in proportion.", "The states at the Fermi level are averaged over about 0.1 eV.", "A label such as Zr1 counts that element's sites, in the structure's order.", "The formation energy is relative to ω-Zr (lower in r²SCAN than its usual form) and fcc Ag."], "values": {"formation_energy_eV_per_atom": 0.015, "energy_above_hull_meV_per_atom": 73, "cohesive_energy_eV_per_atom": 5.11, "band_gap_eV": 0.0, "states_at_fermi_level_per_eV_per_atom": 1.05, "unenhanced_sommerfeld_coefficient_mJ_per_K2_per_mol_of_atoms": 2.48, "density_g_per_cm3": 7.14, "volume_Å3_per_atom": 22.0, "magnetic_order": "none", "dimensions_of_bonding": 3, "is_polar": false, "nearest_neighbours_Å": {"Zr–Ag": 2.97}, "neighbours": {"Zr1": "3 Ag (2 at 2.97 and 1 at 3.58 Å) and 10 Zr (9 at 3.08 to 3.33 and 1 at 3.74 Å)", "Zr2": "2 Ag at 3.00 Å and 11 Zr (10 at 3.08 to 3.33 and 1 at 3.74 Å)", "Ag": "10 Zr (4 at 2.97, 4 at 3.00 and 2 at 3.58 Å) and 2 Ag at 3.26 Å"}, "lowest_mixture_of_other_formulas": [{"formula": "Zr2Ag", "space_group": "I4/mmm", "share_of_atoms": 0.6, "formation_energy_eV_per_atom": -0.097, "structure_is_from": "the Materials Project"}, {"formula": "Zr", "share_of_atoms": 0.4}], "energy_above_that_mixture_meV_per_atom": 73}, "structure": {"cell": {"a": 11.094, "b": 3.261, "c": 7.828, "beta": 129.02}, "sites": [["Zr", "4i", 0.2166, 0, 0.8028], ["Zr", "4i", 0.4153, 0, 0.6159], ["Ag", "2a", 0, 0, 0]], "relaxed_in": "r²SCAN", "before_relaxation": {"source": "a calculated one from the Alexandria database", "space_group": "C2/m", "cell": {"a": 11.082, "b": 3.257, "c": 7.839, "beta": 128.58}, "sites": [["Zr", "4i", 0.214, 0, 0.8014], ["Zr", "4i", 0.4135, 0, 0.6146], ["Ag", "2a", 0, 0, 0]]}}, "notes_on_the_results": {"notes": ["Another structure of this formula, one from Alexandria in space group I4/mmm, lies 43 meV per atom below the crystal. That structure has a formation energy of −0.028 eV per atom and 22.0 Å³ per atom, and is listed with 5 atoms in its primitive cell. On its own mesh of k-points, that structure's gap is zero in r²SCAN.", "No lower state came from starting with parallel or opposed spins."]}, "run_times": {"relaxation_and_ground_state": ["The learned potential PET-MAD, first guess at the structure, which DFT may not use (5 atoms): 8 s on 4 vCPUs (AMD EPYC).", "r²SCAN single point, 13 runs (5 atoms): from 10 s (300 k-points, light settings) to 37 s (300 k-points, spin-polarised, light settings) on 4 vCPUs (Intel Xeon), summing to 5.4 min.", "r²SCAN single point, 4 runs (10 atoms, 160 k-points, spin-polarised, light settings): 10 to 28 s each on 16 vCPUs (Intel Xeon), summing to 77 s.", "r²SCAN relaxation (5 atoms, 375 k-points, 7 steps): 6 s on 16 vCPUs (AMD EPYC).", "r²SCAN single point with band energies (5 atoms, 432 k-points, bands at 546 k-points): 5 s on 16 vCPUs (AMD EPYC).", "Together these used 46 vCPU-minutes."]}}